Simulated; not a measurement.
{"formula": "MnPd4Al5", "space_group": "P4/mmm", "property": "altermagnetism and spin splitting", "method": {"name": "r²SCAN", "program": "dft", "known_error": "Its classing of a given order agreed with a second analysis for all 137 antiferromagnets in our tests, so it is as sure as the calculated order and structure."}, "notes": ["These values belong to the calculated collinear order, which may well not be the real one, and another order would have others.", "The remaining notes are on the crystal's structure and ground state.", "r²SCAN can give a metal moments that are too large, or that the real one lacks, and can choose the wrong order."], "caution": "The crystal's structure or ground state is in some doubt; see the notes after the results.", "structure": {"cell": {"a": 3.005, "c": 15.719}, "sites": [["Mn", "1a", 0, 0, 0], ["Pd", "2g", 0, 0, 0.2024], ["Pd", "2g", 0, 0, 0.4001], ["Al", "1d", 0.5, 0.5, 0.5], ["Al", "2h", 0.5, 0.5, 0.1023], ["Al", "2h", 0.5, 0.5, 0.3017]], "relaxed_in": "r²SCAN", "starting_structure": "a calculated one from the Alexandria database"}, "values": {"is_altermagnet": false, "largest_spin_moment_within_a_sphere_μB": 3.33}, "ground_state": {"method": "r²SCAN", "program": "dft", "energy_above_hull_meV_per_atom": 40, "magnetic_order": "antiferromagnetic", "kind_of_order_is_decided_in_this_method": false}, "notes_on_the_results": {"notes": ["In the calculated order, spins are parallel out to 15.32 Å, and opposed in all of the Mn–Mn pairs at 15.72 Å and in all at 16.00 Å. The real crystal's pattern can be another.", "It isn't an altermagnet, since a translation takes one spin's atoms to the other's, which makes the two spins' bands the same at every k-point. None of the orders that were searched is one.", "The remaining notes are on the crystal's structure and ground state.", "The magnetic order is undecided, since the lowest states are too close to rank with confidence."]}}